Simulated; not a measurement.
{"material": "amorphous Hf₇₆Ge₂₄ oxide", "family": "optical oxide films and glasses", "design": {"base": "Hf", "second": "Ge", "second_percent": 24, "third": null, "third_percent": 0, "fourth": null, "fourth_percent": 0}, "nominal_atomic_percent": {"Ge": 8.0, "Hf": 25.33, "O": 66.67}, "method": "One cell of this glass, which learned potentials quenched from the melt and DFT then relaxed. One cell's values scatter about the glass's. Springs kept the hot anions from pairing. So fast a quench leaves more disorder than a real glass has, and the composition may really crystallise or unmix. VASP then calculated the cells in r²SCAN+rVV10 at one k-point, without spin. A learned potential proposes how the ions follow a strain or a field, and directions in which it slides are pinned. That can leave one cell's modulus a fifth too high. The moduli are Voigt's averages, an upper bound. Neighbours are counted within 1.32 times the cation's usual distance to its three nearest anions, and their means are over the cations. The mean bond length averages each kind of bond's median. The formation energy is from the elements' crystals and molecules, with no correction. The electrons' responses are plain r²SCAN's. The spectrum is of independent electrons on a finer mesh, with the empty bands raised by HSE06's shift. Tauc's line is fitted where α is 30,000 to 200,000 per cm, and no gap is given where it ends well below the cells' lowest transitions. The index is at 633 nm, from ε∞ in a finite field, with that spectrum's dispersion.", "check_against_measurements": {"summary": "Against measurements on dense films and bulk glasses of oxides and oxynitrides, this method's mean error, and its root-mean-square error in a change, were: density 1% low and 5% (45 cases); Young's modulus 18% low and 21% (29 cases); index 1% high and 3% (34 cases); dielectric constant κ 3% low and 37% (76 cases); Tauc gap 13% low and 23% (31 cases, and 1 with no value). Over amorphous materials of all sorts, they were 1% high and 2% for 50 bond lengths, and 1% high and 13% for 53 coordination numbers. No formation energy or thermal conductivity was compared.", "properties": {"density": {"bar": "met", "least_change_taken_as_resolved": "12%"}, "Young's modulus": {"bar": "missed, with an error in a change of 21% (23% among films), against a bar of 11% and 64% for predicting no change", "least_change_taken_as_resolved": "26%"}, "refractive index": {"bar": "missed, with an error in a change of 4.1% among films, against a bar of 3.5% and 19% for predicting no change", "least_change_taken_as_resolved": "7%"}, "dielectric constant κ": {"bar": "missed, with an error in a change of 37% (45% among films), against a bar of 15% and 90% for predicting no change", "least_change_taken_as_resolved": "57%"}, "Tauc gap": {"bar": "missed, with an error in a change of 23%, against a bar of 9% and 39% for predicting no change", "least_change_taken_as_resolved": "26%"}, "mean bond length": {"bar": "missed, with an error in a change of 2.7% among films, against a bar of 2% and 22% for predicting no change", "least_change_taken_as_resolved": "4%"}, "mean coordination number": {"bar": "missed, with an error in a change of 13% (15% among films), against a bar of 10% and 69% for predicting no change", "least_change_taken_as_resolved": "17%"}}}, "atoms_in_the_cell": {"Ge": 8, "Hf": 26, "O": 68}, "density_g_per_cm3": 8.347, "youngs_modulus_gpa": 134.914, "mean_coordination": 5.971, "mean_bond_length_angstrom": 2.046, "formation_energy_ev_per_atom": -3.243, "static_dielectric_constant": 15.913, "refractive_index": 2.031, "tauc_gap_ev": 5.351, "bulk_modulus_gpa": 109.818, "shear_modulus_gpa": 52.081, "electronic_dielectric_constant": 4.011, "hse06_gap_between_levels_at_gamma_ev": 4.877, "failures": [], "structure_from_the_learned_potential": {"cubic_cell_side_angstrom": 10.87, "positions_angstrom": {"Ge": [[5.008, 8.487, 0.711], [6.428, 1.414, 0.422], [9.892, 9.431, 1.143], [4.042, 8.015, 3.685], [6.675, 3.835, 2.249], [8.179, 5.397, 6.785], [9.215, 7.412, 4.596], [3.029, 2.603, 3.262]], "Hf": [[4.773, 5.034, 4.984], [2.325, 10.515, 9.034], [0.26, 0.719, 6.544], [10.652, 1.182, 3.046], [8.4, 7.848, 9.382], [1.429, 4.308, 5.618], [5.883, 0.242, 3.238], [2.863, 6.268, 7.954], [3.191, 2.896, 10.344], [6.12, 10.379, 8.832], [5.743, 7.32, 7.004], [1.087, 9.229, 3.482], [10.815, 4.921, 9.266], [4.837, 2.067, 7.052], [0.432, 8.371, 7.552], [0.789, 4.347, 1.955], [6.07, 4.999, 9.884], [3.84, 9.729, 6.156], [3.172, 10.819, 1.339], [7.659, 2.24, 5.013], [1.971, 7.668, 0.225], [8.456, 6.059, 1.383], [8.18, 2.6, 8.197], [0.081, 1.643, 10.467], [4.097, 5.624, 1.692], [8.048, 10.117, 6.415]], "O": [[1.22, 8.863, 9.367], [1.671, 6.275, 9.614], [8.777, 8.241, 0.501], [0.471, 8.425, 1.416], [9.336, 2.13, 4.093], [9.072, 1.164, 6.761], [3.835, 8.072, 7.575], [5.647, 3.196, 5.663], [9.393, 6.022, 5.691], [0.841, 2.53, 6.091], [9.823, 10.125, 2.739], [3.511, 6.207, 3.573], [6.311, 5.443, 1.156], [3.248, 9.458, 10.684], [6.771, 3.121, 0.599], [2.904, 3.599, 1.774], [5.169, 4.377, 3.052], [6.46, 3.482, 8.691], [3.217, 3.55, 4.687], [1.42, 0.03, 2.197], [4.02, 7.109, 0.141], [2.019, 5.945, 1.351], [5.971, 9.403, 6.934], [3.99, 1.176, 2.917], [0.66, 4.903, 3.831], [7.153, 0.998, 9.765], [5.032, 6.028, 8.479], [10.041, 9.68, 6.746], [1.534, 7.064, 6.724], [4.631, 1.404, 0.223], [4.296, 4.498, 10.704], [1.872, 10.04, 7.051], [10.108, 10.751, 0.028], [2.668, 8.776, 4.766], [2.168, 1.026, 10.682], [8.956, 4.74, 8.286], [6.536, 5.616, 6.013], [4.903, 7.224, 5.199], [7.989, 9.616, 8.448], [3.574, 2.745, 8.464], [9.713, 2.806, 9.473], [4.211, 10.851, 8.33], [0.6, 0.036, 4.652], [0.985, 4.745, 7.633], [10.223, 5.299, 0.688], [8.729, 7.163, 2.959], [3.986, 0.806, 5.83], [5.224, 7.519, 2.262], [7.142, 0.434, 1.654], [10.829, 8.024, 4.552], [10.137, 7.158, 8.761], [7.202, 0.261, 4.793], [8.033, 8.467, 5.337], [7.608, 6.963, 7.727], [3.33, 5.063, 6.427], [0.734, 0.867, 8.583], [5.047, 10.016, 1.613], [6.574, 2.313, 3.293], [8.201, 3.593, 6.384], [6.089, 8.833, 10.199], [10.616, 2.475, 1.416], [7.729, 6.174, 10.247], [4.931, 9.587, 4.237], [2.853, 8.712, 2.301], [8.216, 4.495, 2.657], [6.625, 1.112, 7.326], [1.248, 3.542, 10.32], [1.315, 2.461, 3.358]]}}, "structure_relaxed_by_dft": {"cubic_cell_side_angstrom": 10.787, "positions_angstrom": {"Ge": [[4.947, 8.421, 0.668], [6.465, 1.419, 0.403], [9.771, 9.348, 1.186], [4.003, 7.962, 3.665], [6.646, 3.837, 2.228], [8.104, 5.348, 6.758], [9.179, 7.352, 4.615], [3.008, 2.597, 3.265]], "Hf": [[4.745, 5.013, 4.934], [2.274, 10.388, 8.948], [0.247, 0.793, 6.498], [10.515, 1.182, 3.031], [8.441, 7.807, 9.247], [1.422, 4.438, 5.642], [5.879, 0.234, 3.169], [2.883, 6.133, 7.984], [3.183, 2.854, 10.316], [6.05, 10.335, 8.759], [5.679, 7.281, 6.96], [1.051, 9.16, 3.482], [10.704, 4.846, 9.253], [4.775, 2.158, 6.999], [0.522, 8.23, 7.175], [0.768, 4.287, 1.941], [6.079, 4.955, 9.808], [3.822, 9.722, 6.1], [3.128, 10.717, 1.365], [7.564, 2.228, 4.991], [1.911, 7.6, 0.194], [8.392, 6.071, 1.375], [8.098, 2.559, 8.143], [0.083, 1.624, 10.408], [4.03, 5.578, 1.67], [7.988, 10.039, 6.364]], "O": [[1.266, 8.678, 9.141], [1.632, 6.151, 9.591], [8.67, 8.177, 0.498], [0.444, 8.342, 1.438], [9.259, 2.175, 4.09], [8.97, 1.18, 6.706], [3.728, 7.975, 7.478], [5.639, 3.171, 5.538], [9.366, 5.946, 5.686], [0.789, 2.605, 6.001], [9.716, 10.009, 2.803], [3.448, 6.155, 3.575], [6.28, 5.428, 1.139], [3.203, 9.375, 10.606], [6.812, 3.136, 0.558], [2.915, 3.583, 1.762], [5.117, 4.329, 3.011], [6.318, 3.434, 8.55], [3.152, 3.568, 4.674], [1.361, 0.007, 2.194], [3.947, 7.039, 0.109], [1.98, 5.906, 1.362], [5.892, 9.348, 6.876], [3.967, 1.17, 2.891], [0.663, 4.9, 3.799], [7.171, 1.029, 9.642], [5.008, 6.009, 8.465], [9.95, 9.644, 6.761], [1.54, 6.669, 6.55], [4.666, 1.385, 0.189], [4.291, 4.466, 10.61], [1.836, 9.966, 6.937], [10.048, 10.632, 0.042], [2.618, 8.714, 4.753], [2.155, 0.99, 10.629], [8.817, 4.694, 8.293], [6.481, 5.581, 5.968], [4.904, 7.189, 5.129], [7.895, 9.559, 8.381], [3.478, 2.717, 8.429], [9.651, 2.774, 9.393], [4.138, 10.756, 8.223], [0.589, 0.059, 4.629], [1.033, 4.564, 7.708], [10.119, 5.262, 0.665], [8.878, 7.187, 2.93], [3.909, 0.88, 5.78], [5.169, 7.46, 2.232], [7.192, 0.384, 1.591], [10.782, 8.045, 4.83], [10.122, 7.105, 8.526], [7.164, 0.24, 4.732], [7.935, 8.36, 5.313], [7.541, 6.925, 7.676], [3.449, 4.922, 6.497], [0.734, 0.874, 8.518], [5.032, 9.942, 1.583], [6.546, 2.269, 3.195], [8.149, 3.567, 6.345], [6.01, 8.772, 10.075], [10.404, 2.443, 1.409], [7.711, 6.169, 10.163], [4.874, 9.552, 4.196], [2.821, 8.67, 2.294], [8.138, 4.56, 2.727], [6.53, 1.115, 7.229], [1.228, 3.494, 10.374], [1.289, 2.436, 3.224]]}}, "run_times": ["melt and quench on the learned potential PET-MAD-S 1.6 (with VASP's single points, to correct its pressure), 6 runs (99 to 102 atoms): 6,439 to 11,602 s each on 4 vCPUs (AMD EPYC).", "r²SCAN+rVV10 relaxation in VASP, 6 runs (99 to 102 atoms): 676 to 2,407 s each on 16 vCPUs (AMD EPYC, Intel Xeon).", "r²SCAN response to a field in VASP, 4 runs (99 to 102 atoms): 1,409 to 2,532 s each on 16 vCPUs (AMD EPYC).", "r²SCAN+rVV10 force constants in VASP, 4 runs (99 to 102 atoms): 830 to 985 s each on 16 vCPUs (AMD EPYC).", "r²SCAN+rVV10 elastic constants in VASP, with no result: 1,855 s on 16 vCPUs (AMD EPYC).", "HSE06 levels in VASP, 4 runs (99 to 102 atoms): 181 to 370 s each on 16 vCPUs (AMD EPYC, Intel Xeon).", "r²SCAN optical spectrum in VASP, 4 runs (99 to 102 atoms): 523 to 1,025 s each on 16 vCPUs (AMD EPYC, Intel Xeon).", "r²SCAN+rVV10 elastic constants in VASP, 5 runs (99 to 102 atoms): 1,507 to 3,360 s each on 16 vCPUs (AMD EPYC, Intel Xeon)."]}